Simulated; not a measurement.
{"series": "Mn in place of Al at the grain boundaries of RhAl (CsCl type)", "what_changes": "the boundary", "about": "These values are gathered from the members' own records, and the series may have further members that aren't given here. A pair of members is compared in the methods that have both. The methods disagree on it if two put it in opposite orders, each by more than any stated margin, and it's otherwise too close to tell if one is within that margin. Signs are counted likewise. A percentage is null where the mean size is within the margin. Agreement between methods doesn't show that they're right.", "quantities": [{"quantity": "segregation energy, in eV: the guest's lowest form at the boundary less its lowest in the bulk, so negative where it's bound", "methods_and_checks": ["r²SCAN relaxations, from a learned potential's search, with the other methods as single points on those structures, scaled to their own lattices. They're at 0 K, with one guest in a small periodic cell. A guest is kept to its named sort of site, in the bulk too, though it may prefer another. In our tests on 6 cases in conducting compounds, twice the area moved the lowest segregation energy by 0.03 eV on average (3% of the mean size, and at most 0.05 eV), and the change in the work of separation by 0.02 eV on average (2% of the mean size, and at most 0.03 eV). Harder searches on other potentials found a form over 0.05 eV lower, in the bulk or at the boundary, in 1 of 20 random cases, and on the faces in 1 of 20. The wider cells were of NiAl, RuAl and TiN, the searches were in those, ZrN and TaN, and neither had a silicide or an antisite. Too few measurements could be compared to pass or fail our segregation energies in conducting compounds. Against the only one, a loosely measured free energy in NiAl, r²SCAN bound the guest too strongly, by 438% of the measured size."], "members": [{"member": "Σ3 (112)[1-10] symmetric tilt boundary", "r²SCAN": -0.04, "PBEsol": -0.06, "RPBE": -0.04}, {"member": "Σ5 (310)[001] symmetric tilt boundary"}, {"member": "Σ3 (111)[1-10] symmetric tilt boundary", "r²SCAN": 0.03}]}, {"quantity": "change in the ideal work of separation, in eV for each guest, when the boundary is parted into two free faces, with the guest in its lowest form on or just under either face", "methods_and_checks": ["r²SCAN relaxations, from a learned potential's search, with the other methods as single points on those structures, scaled to their own lattices. They're at 0 K, with one guest in a small periodic cell. A guest is kept to its named sort of site, in the bulk too, though it may prefer another. In our tests on 6 cases in conducting compounds, twice the area moved the lowest segregation energy by 0.03 eV on average (3% of the mean size, and at most 0.05 eV), and the change in the work of separation by 0.02 eV on average (2% of the mean size, and at most 0.03 eV). Harder searches on other potentials found a form over 0.05 eV lower, in the bulk or at the boundary, in 1 of 20 random cases, and on the faces in 1 of 20. The wider cells were of NiAl, RuAl and TiN, the searches were in those, ZrN and TaN, and neither had a silicide or an antisite. Too few measurements could be compared to pass or fail our changes to cohesion in conducting compounds. r²SCAN had the right sign for 0 of 2 guests that mechanical tests find to strengthen NiAl's boundaries, or for 2 of 2 with the guest left where the cut finds it. No other compound was checked."], "members": [{"member": "Σ3 (112)[1-10] symmetric tilt boundary", "r²SCAN": 0.14, "PBEsol": 0.34, "RPBE": 0.16}, {"member": "Σ5 (310)[001] symmetric tilt boundary"}, {"member": "Σ3 (111)[1-10] symmetric tilt boundary", "note": "So its faces are metastable, and the value of a guest that disturbs them is unsure by up to about 0.3 eV. ", "r²SCAN": -0.09, "PBEsol": -0.12, "RPBE": -0.11}]}]}